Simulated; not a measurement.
{"formula": "Ba4Y2Cu6O13", "space_group": "Fmmm", "property": "effective masses", "method": {"name": "r²SCAN without spin–orbit coupling or phonons, as the bare bands' conductivity masses, averaged over each edge's carriers at 300 K", "program": "The DFT code and BoltzTraP2 26.3.1", "known_error": "We have no test on magnets, whose masses depend strongly on the functional."}, "notes": ["A carrier's mass is the harmonic mean over directions.", "The distance to the next band is the least at one k-point, among the states within 0.1 eV of the edge.", "The moments are held in their order, which a real crystal may have lost at 300 K. Another order, even of nearly the same energy, can halve or double a heavy mass.", "The calculated cell is nearly 2 copies of a smaller one. That folds the bands, so the next band can be the same one, brought from another wavevector.", "The remaining notes are on the crystal's structure and ground state.", "r²SCAN binds monovalent Cu in oxides too weakly against divalent Cu and the metal, by about 0.1 eV for each Cu atom in our test against measurement. So it makes Cu₂O unstable against CuO and Cu, though the real one is stable.", "r²SCAN can choose the wrong magnetic order, or give one to a crystal that really has none."], "caution": "Some of these results are doubtful; see the notes after them.", "structure": {"cell": {"a": 7.659, "b": 7.782, "c": 23.625}, "sites": [["Ba", "16n", 0.2421, 0, 0.0958], ["Y", "8d", 0.25, 0, 0.25], ["Cu", "8h", 0, 0.2408, 0], ["Cu", "16m", 0, 0.2487, 0.3179], ["O", "4a", 0, 0, 0], ["O", "8i", 0, 0, 0.188], ["O", "8i", 0, 0, 0.3094], ["O", "16j", 0.25, 0.25, 0.1896], ["O", "16m", 0, 0.2281, 0.4243]], "relaxed_in": "r²SCAN", "starting_structure": "a calculated one from the Alexandria database"}, "values": {"electron_mass_mₑ": 1.0, "electron_masses_by_direction_mₑ": {"along a": 0.66, "along b": 0.81, "along c": 8.2}, "electron_density_of_states_mass_mₑ": 1.5, "effective_density_of_conduction_states_at_300_K_per_cm3": 4.4e+19, "distance_to_the_next_conduction_band_of_its_spin_eV": 0.0, "hole_mass_mₑ": 0.66, "hole_masses_by_direction_mₑ": {"along a": 0.44, "along b": 0.44, "along c": 42}, "hole_density_of_states_mass_mₑ": 2.8, "effective_density_of_valence_states_at_300_K_per_cm3": 1.2e+20, "distance_to_the_next_valence_band_of_its_spin_eV": 0.0}, "ground_state": {"method": "r²SCAN", "program": "dft", "energy_above_hull_meV_per_atom": 7, "magnetic_order": "antiferromagnetic"}, "notes_on_the_results": {"notes": ["The gap of these bands, 0.41 eV, is well under HSE06's, 2.34, but HSE06 can overstate the gaps of such compounds, so either may be the nearer.", "The remaining notes are on the crystal's structure and ground state.", "Without a U, the gap in r²SCAN of a compound with moments on an open d shell can be several times too narrow."]}, "run_times": {"this_property": ["r²SCAN single point with band energies, 7 runs (25 atoms, 100 k-points, spin-polarised): from 48 s (bands at 1 k-point) to 4.5 min (bands at 320 k-points) on 16 vCPUs (AMD EPYC), summing to 18 min.", "BoltzTraP2, band interpolation and Boltzmann transport (25 atoms, 14 bands, 714 irreducible k-points): 22 s on 4 vCPUs (AMD EPYC).", "Together these used 4.9 vCPU-hours."]}}